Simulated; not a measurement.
{"formula": "Ca4Te3Se", "space_group": "Cmmm", "property": "refractive index and optical absorption", "method": {"name": "r²SCAN+rVV10 by independent particles, moved to HSE06's gap, without excitons, local fields, phonons or spin–orbit coupling", "program": "dft", "known_error": "In our tests on 54 crystals with direct gaps over 1.2 eV, it missed the refractive index measured below the gap by 3% on average, while Abbe numbers were about a quarter too high, and absorption near the edge was often only half the measured."}, "notes": ["If p, d or f levels of Te form a band edge, spin–orbit coupling mixes them, which can brighten a weak or forbidden transition, though not one that parity forbids.", "The onsets share the error of HSE06's gap. In our tests on 150 semiconductors to which it gave 1 to 4 eV, HSE06 missed the measured gap by 0.3 eV on average, and was up to about 1 eV too narrow in ionic ones.", "The remaining notes are on the crystal's structure and ground state.", "The gap in r²SCAN+rVV10 is typically 20 to 30% too narrow, by our tests.", "With spin–orbit coupling a gap in r²SCAN+rVV10 is usually too narrow, so it needn't be nearer the real one than the gap without."], "caution": "Some of these results are doubtful; see the notes after them.", "values": {"refractive_index_at_long_wavelengths": 2.4, "electronic_permittivity": 5.75, "refractive_index_at_589_nm": 2.57, "refractive_index_at_589_nm_by_polarisation": {"along a": 2.57, "along b": 2.56, "along c": 2.57}, "birefringence_at_long_wavelengths": 0.002, "birefringence_at_589_nm": 0.004, "abbe_number": null, "onset_of_direct_absorption_at_1_per_μm_eV": 3.29, "onset_above_band_gap_eV": 1.01, "onset_of_direct_absorption_at_10_per_μm_eV": 3.48, "direct_absorption_at_589_nm_per_μm": 0, "efficiency_of_an_ideal_solar_cell_0.5_μm_thick_by_direct_absorption_percent": 2.3}, "structure": {"cell": {"a": 8.831, "b": 12.479, "c": 4.412}, "sites": [["Ca", "4g", 0.2392, 0, 0], ["Ca", "4j", 0, 0.2441, 0.5], ["Te", "2c", 0.5, 0, 0.5], ["Te", "4e", 0.25, 0.25, 0], ["Se", "2d", 0, 0, 0.5]], "relaxed_in": "r²SCAN+rVV10", "starting_structure": "a calculated one from the Alexandria database"}, "ground_state": {"method": "r²SCAN+rVV10", "program": "dft", "energy_above_hull_meV_per_atom": 21, "magnetic_order": "none"}, "notes_on_the_results": {"notes": ["Every transition is moved up by 0.42 eV, which makes the least direct gap 2.28 eV, as in HSE06. That is also its band gap.", "The transition across r²SCAN+rVV10's least direct gap, at Γ, is weak: its Kane energy 2|p|²/m is 0.01 eV, as a mean over polarisations (0.00 along a, 0.00 along b and 0.04 along c). The first transition at that point whose mean Kane energy is 1 eV or more lies 1.01 eV higher.", "Direct absorption that is under 1 per μm, but can still matter in a thick piece, begins at the least direct gap of 2.28 eV.", "The polarisations' onsets lie close together: their spread, from where one reaches 1 per μm to where all do, is 0.04 eV.", "Up to 9 eV, the mean ε₂, smoothed by 0.1 eV, has a peak of 9.6 at 6.1 eV.", "The mean index rises by 0.1472 from 656 to 486 nm, for an Abbe number of 10.6, which doesn't count, since the crystal absorbs at or near those wavelengths.", "Sunlight (AM1.5G) offers 9.2 mA/cm² above the band gap of 2.28 eV, of which a film 500 nm thick on a mirror, with no reflection at its front, absorbs 1.3. With only the radiative loss of a perfect absorber with that gap, a film's efficiency would be 2.3%.", "Spin–orbit coupling, which is left out, narrows the least direct gap by 0.27 eV, and may move the onsets by as much. The absorption at 589 nm could then be much stronger."]}, "run_times": {"this_property": ["HSE06 single point with band energies (8 atoms, 45 k-points, bands at 2 k-points): 23 s on 16 vCPUs (AMD EPYC).", "r²SCAN+rVV10 single point with independent-particle optics, 2 runs (8 atoms, 80 k-points): 24 s (1 k-point for the optics, 36 empty bands) and 6.5 min (63 empty bands, k·p interpolation between the k-points) on 4 vCPUs (AMD EPYC).", "Together these used 34 vCPU-minutes."]}}